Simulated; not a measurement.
{"material": "amorphous Si₆₆Al₁₄Ti₁₂B₈ oxide", "family": "silicate glasses and oxynitrides", "design": {"base": "Si", "second": "Al", "second_percent": 14, "third": "B", "third_percent": 8, "fourth": "Ti", "fourth_percent": 12, "nitrogen": 0}, "nominal_atomic_percent": {"Al": 4.84, "B": 2.77, "O": 65.4, "Si": 22.84, "Ti": 4.15}, "method": "One cell of this glass, which learned potentials quenched from the melt and DFT then relaxed. One cell's values scatter about the glass's. Springs kept the hot anions from pairing. So fast a quench leaves more disorder than a real glass has, and the composition may really crystallise or unmix. VASP then calculated the cells in r²SCAN+rVV10 at one k-point, without spin. A cell counts as relaxed if no force is over 0.15 eV/Å. A learned potential proposes how the ions follow a strain or a field, and directions in which it slides are pinned. That can leave one cell's modulus a fifth too high. The moduli are Voigt's averages, an upper bound. Neighbours are counted within 1.32 times the cation's usual distance to its three nearest anions, and their means are over the cations. The mean bond length averages each kind of bond's median. The formation energy is from the elements' crystals and molecules, whose runs had their own cutoff and k-meshes, with no correction. The electrons' responses are plain r²SCAN's. The spectrum is of independent electrons on a finer mesh, with the empty bands raised by HSE06's shift. Tauc's line is fitted where α is 30,000 to 100,000 per cm, and no gap is given where it ends well below the cells' lowest transitions. The index is at 633 nm, from ε∞ in a finite field, with that spectrum's dispersion.", "check_against_measurements": {"summary": "Against measurements on dense films and bulk glasses of oxides and oxynitrides, this method's mean error, and its root-mean-square error in a change, were: density 1% low and 5% (45 cases); Young's modulus 18% low and 21% (29 cases); index 1% high and 3% (34 cases); dielectric constant κ 3% low and 37% (76 cases); Tauc gap 13% low and 23% (31 cases, and 1 with no value). Over amorphous materials of all sorts, they were 1% high and 2% for 50 bond lengths, and 1% high and 13% for 53 coordination numbers. No formation energy or thermal conductivity was compared.", "properties": {"density": {"bar": "met", "least_change_taken_as_resolved": "12%"}, "Young's modulus": {"bar": "missed, with an error in a change of 21% (23% among films), against a bar of 11% and 64% for predicting no change", "least_change_taken_as_resolved": "26%"}, "refractive index": {"bar": "missed, with an error in a change of 4.1% among films, against a bar of 3.5% and 19% for predicting no change", "least_change_taken_as_resolved": "7%"}, "dielectric constant κ": {"bar": "missed, with an error in a change of 37% (45% among films), against a bar of 15% and 90% for predicting no change", "least_change_taken_as_resolved": "45%"}, "Tauc gap": {"bar": "missed, with an error in a change of 23%, against a bar of 9% and 39% for predicting no change", "least_change_taken_as_resolved": "26%"}, "mean bond length": {"bar": "missed, with an error in a change of 2.7% among films, against a bar of 2% and 22% for predicting no change", "least_change_taken_as_resolved": "4%"}, "mean coordination number": {"bar": "missed, with an error in a change of 13% (15% among films), against a bar of 10% and 69% for predicting no change", "least_change_taken_as_resolved": "17%"}}}, "atoms_in_the_cell": {"Al": 5, "B": 3, "O": 66, "Si": 23, "Ti": 4}, "density_g_per_cm3": 2.541, "youngs_modulus_gpa": 81.524, "mean_coordination": 4.029, "mean_bond_length_angstrom": 1.658, "formation_energy_ev_per_atom": -2.986, "static_dielectric_constant": 5.255, "refractive_index": 1.589, "tauc_gap_ev": 5.138, "bulk_modulus_gpa": 58.63, "shear_modulus_gpa": 32.14, "electronic_dielectric_constant": 2.48, "hse06_gap_between_levels_at_gamma_ev": 4.828, "failures": [], "structure_from_the_learned_potential": {"cubic_cell_side_angstrom": 11.045, "positions_angstrom": {"Al": [[8.086, 7.568, 7.07], [5.552, 3.892, 8.916], [4.957, 9.333, 7.944], [9.061, 6.507, 10.068], [0.423, 1.009, 1.117]], "B": [[4.696, 3.548, 5.12], [5.143, 6.097, 2.784], [0.849, 6.0, 9.725]], "O": [[6.701, 4.307, 7.569], [4.882, 10.532, 9.491], [3.833, 9.124, 4.994], [1.226, 2.683, 4.433], [5.212, 0.204, 4.346], [3.117, 3.705, 0.909], [4.107, 7.887, 8.358], [6.668, 6.735, 6.451], [5.072, 4.804, 5.523], [10.563, 0.353, 10.845], [0.784, 7.833, 6.188], [1.562, 2.008, 6.933], [4.929, 2.261, 8.501], [6.056, 6.077, 1.786], [2.081, 1.248, 0.87], [6.729, 9.102, 7.827], [2.585, 6.905, 4.489], [2.899, 6.37, 1.085], [9.339, 3.037, 10.211], [3.149, 8.574, 2.549], [4.131, 1.827, 2.472], [5.677, 10.641, 1.05], [5.066, 7.174, 3.628], [0.751, 2.391, 9.411], [10.128, 7.241, 4.234], [9.424, 9.657, 3.544], [1.615, 4.755, 2.79], [8.306, 10.566, 1.432], [9.277, 6.189, 6.583], [3.479, 3.114, 5.513], [8.79, 5.239, 8.971], [7.864, 4.549, 5.482], [7.377, 1.421, 11.036], [4.233, 5.072, 2.876], [8.719, 10.445, 9.162], [9.031, 8.843, 6.366], [0.119, 0.207, 8.233], [1.596, 8.563, 0.5], [10.715, 2.535, 1.651], [10.895, 6.791, 10.453], [8.355, 6.281, 0.533], [0.301, 11.033, 2.504], [0.866, 5.238, 5.351], [6.696, 3.8, 10.235], [6.749, 1.337, 2.589], [2.687, 6.116, 7.009], [9.431, 1.344, 3.75], [2.049, 6.533, 9.458], [2.774, 0.565, 5.109], [10.008, 3.332, 7.674], [5.584, 2.811, 4.403], [8.159, 5.795, 3.208], [10.032, 8.599, 1.086], [4.22, 8.57, 0.18], [2.713, 0.741, 8.925], [10.259, 4.227, 3.799], [8.156, 3.408, 1.466], [7.698, 8.151, 2.226], [4.494, 10.61, 6.893], [4.375, 5.218, 8.865], [8.498, 7.778, 8.931], [6.749, 9.019, 10.426], [0.36, 4.801, 9.412], [4.37, 1.644, 10.891], [11.019, 10.536, 5.133], [10.909, 9.136, 9.646]], "Si": [[3.67, 7.948, 3.943], [0.119, 8.373, 11.015], [4.081, 10.676, 5.355], [6.485, 5.168, 6.163], [10.562, 3.41, 9.221], [1.31, 1.306, 8.354], [4.223, 1.126, 9.369], [5.388, 1.525, 3.437], [2.27, 2.038, 5.502], [0.849, 4.214, 4.092], [7.035, 0.486, 1.248], [5.332, 9.67, 10.878], [7.598, 6.562, 1.897], [3.4, 6.424, 8.439], [10.321, 10.644, 9.481], [7.695, 9.211, 9.122], [1.72, 6.574, 5.818], [8.884, 9.214, 2.071], [2.984, 7.993, 1.065], [2.95, 4.957, 1.896], [3.386, 2.092, 1.05], [7.866, 2.993, 10.952], [10.366, 0.007, 3.744]], "Ti": [[10.447, 8.768, 5.344], [9.301, 5.741, 4.593], [9.405, 2.859, 2.688], [8.71, 4.554, 7.366]]}}, "structure_relaxed_by_dft": {"cubic_cell_side_angstrom": 11.043, "positions_angstrom": {"Al": [[8.125, 7.525, 7.067], [5.555, 3.899, 8.923], [4.952, 9.357, 7.943], [9.059, 6.501, 10.037], [0.409, 1.011, 1.134]], "B": [[4.683, 3.572, 5.095], [5.138, 6.083, 2.785], [0.856, 6.01, 9.712]], "O": [[6.684, 4.28, 7.552], [4.883, 10.534, 9.496], [3.887, 9.128, 5.003], [1.203, 2.666, 4.428], [5.218, 0.241, 4.367], [3.102, 3.701, 0.907], [4.117, 7.908, 8.376], [6.678, 6.731, 6.481], [5.048, 4.828, 5.521], [10.56, 0.371, 10.847], [0.776, 7.802, 6.206], [1.588, 2.006, 6.939], [4.929, 2.27, 8.517], [6.016, 6.09, 1.749], [2.07, 1.243, 0.894], [6.715, 9.135, 7.819], [2.596, 6.924, 4.506], [2.899, 6.368, 1.1], [9.354, 3.078, 10.224], [3.182, 8.57, 2.563], [4.126, 1.832, 2.479], [5.687, 10.636, 1.043], [5.086, 7.147, 3.652], [0.76, 2.406, 9.409], [10.139, 7.226, 4.207], [9.401, 9.645, 3.548], [1.605, 4.752, 2.796], [8.307, 10.562, 1.422], [9.291, 6.155, 6.545], [3.472, 3.109, 5.478], [8.789, 5.247, 8.919], [7.832, 4.56, 5.456], [7.394, 1.429, 11.026], [4.226, 5.056, 2.885], [8.727, 10.435, 9.165], [9.035, 8.818, 6.357], [0.128, 0.21, 8.241], [1.592, 8.554, 0.528], [10.7, 2.536, 1.672], [10.891, 6.787, 10.447], [8.336, 6.274, 0.493], [0.275, 11.015, 2.504], [0.925, 5.203, 5.374], [6.706, 3.812, 10.231], [6.75, 1.344, 2.582], [2.711, 6.129, 7.029], [9.419, 1.341, 3.76], [2.063, 6.545, 9.475], [2.762, 0.556, 5.091], [10.002, 3.31, 7.666], [5.59, 2.851, 4.379], [8.128, 5.778, 3.161], [10.024, 8.583, 1.098], [4.217, 8.566, 0.183], [2.711, 0.736, 8.949], [10.253, 4.242, 3.814], [8.152, 3.412, 1.475], [7.676, 8.142, 2.202], [4.474, 10.641, 6.907], [4.397, 5.237, 8.89], [8.496, 7.777, 8.906], [6.748, 9.004, 10.414], [0.367, 4.82, 9.363], [4.366, 1.637, 10.903], [11.014, 10.513, 5.136], [10.915, 9.138, 9.663]], "Si": [[3.701, 7.946, 3.961], [0.119, 8.363, 11.03], [4.084, 10.69, 5.359], [6.464, 5.171, 6.166], [10.568, 3.424, 9.212], [1.318, 1.312, 8.36], [4.224, 1.125, 9.377], [5.394, 1.548, 3.435], [2.264, 2.033, 5.491], [0.844, 4.208, 4.101], [7.042, 0.492, 1.24], [5.335, 9.659, 10.875], [7.567, 6.555, 1.853], [3.418, 6.44, 8.459], [10.324, 10.646, 9.488], [7.689, 9.214, 9.103], [1.741, 6.56, 5.832], [8.868, 9.205, 2.072], [2.99, 7.99, 1.08], [2.945, 4.949, 1.901], [3.378, 2.089, 1.058], [7.875, 3.006, 10.954], [10.346, 11.036, 3.753]], "Ti": [[10.458, 8.74, 5.345], [9.26, 5.749, 4.555], [9.386, 2.863, 2.71], [8.698, 4.516, 7.338]]}}, "run_times": ["melt and quench on the learned potential PET-MAD-S 1.6 (with VASP's single points, to correct its pressure), 6 runs (99 to 101 atoms): 3,192 to 3,890 s each on 4 vCPUs (Intel Xeon).", "r²SCAN+rVV10 relaxation in VASP, 6 runs (99 to 101 atoms): 365 to 1,786 s each on 16 vCPUs (AMD EPYC, Intel Xeon).", "r²SCAN response to a field in VASP, 4 runs (99 to 101 atoms): 760 to 2,585 s each on 16 vCPUs (AMD EPYC, Intel Xeon).", "r²SCAN+rVV10 force constants in VASP, 4 runs (99 to 101 atoms): 443 to 706 s each on 16 vCPUs (AMD EPYC, Intel Xeon).", "r²SCAN+rVV10 elastic constants in VASP, 6 runs (99 to 101 atoms): 954 to 1,400 s each on 16 vCPUs (AMD EPYC, Intel Xeon).", "HSE06 levels in VASP, 4 runs (99 to 101 atoms): 122 to 220 s each on 16 vCPUs (AMD EPYC, Intel Xeon).", "r²SCAN optical spectrum in VASP, 4 runs (99 to 101 atoms): 680 to 954 s each on 16 vCPUs (AMD EPYC).", "r²SCAN response to a field in VASP (again, by damped steps, as the Born charges had missed their sum rule), 2 runs (101 atoms): 1,017 to 2,738 s each on 16 vCPUs (AMD EPYC, Intel Xeon)."]}